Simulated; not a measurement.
{"formula": "Ca2Pt4Sn3", "space_group": "Cmce", "property": "electric field gradients and quadrupole couplings", "method": {"name": "r²SCAN", "program": "dft", "known_error": "These runs use's own PAW data, which differ from the ground state's."}, "notes": ["The gradients are for atoms at rest. Vzz is the tensor's principal value of largest size. A coupling is the size of eQVzz/h, for the isotope's tabulated quadrupole moment Q (Stone, IAEA, INDC(NDS)-0833, 2021). A site's number counts its element's sites in the structure's order.", "Spin–orbit coupling is left out, which can move the gradients at and beside Pt and Sn. In our tests it moved some heavy elements' by next to nothing, and Bi's in Bi₂Se₃ by over half."], "caution": "Some of these results are doubtful; see the notes after them.", "values": {"sites": {"Ca": {"Vzz_1e21_V_per_m2": 2.43, "asymmetry": 0.6, "isotope": "43Ca", "quadrupole_coupling_size_MHz": 2.39, "highest_NQR_line_MHz": 0.494}, "Pt1": {"Vzz_1e21_V_per_m2": 18.5, "asymmetry": 0.21, "Vzz_axis": "at 78° to its shortest bond (to Sn)"}, "Pt2": {"Vzz_1e21_V_per_m2": -4.25, "asymmetry": 0.65, "Vzz_axis": "at 39° to its shortest bond (to Sn)"}, "Sn1": {"Vzz_1e21_V_per_m2": 8.93, "asymmetry": 0.72}, "Sn2": {"Vzz_1e21_V_per_m2": 9.45, "asymmetry": 0.97}}}, "structure": {"cell": {"a": 6.053, "b": 16.424, "c": 7.447}, "sites": [["Ca", "8f", 0, 0.0959, 0.4055], ["Pt", "8e", 0.25, 0.4275, 0.25], ["Pt", "8f", 0, 0.1695, 0.0209], ["Sn", "4a", 0, 0, 0], ["Sn", "8e", 0.25, 0.26, 0.25]], "relaxed_in": "r²SCAN", "starting_structure": "a calculated one from the Alexandria database"}, "ground_state": {"method": "r²SCAN", "program": "dft", "energy_above_hull_meV_per_atom": 43, "magnetic_order": "none"}, "notes_on_the_results": {"notes": ["By Löwdin's projections in the DFT code, Pt1's d orbitals hold 9.14 electrons, and dxy + dx²−y² − (dxz + dyz)/2 − dz² is −0.09, with z along the axis of Vzz; Pt2's d orbitals hold 9.10 electrons, and dxy + dx²−y² − (dxz + dyz)/2 − dz² is +0.09, with z along the axis of Vzz. These counts move charge from anions to cations, so they compare only between sites with like neighbours, and to about 0.03 electron. A positive imbalance makes Vzz more positive, but uneven p orbitals, which aren't counted, often outweigh it.", "The gradient at Pt1 and Pt2 is what is left of large parts that cancel.", "At Ca, Sn1 and Sn2, a coarser mesh of k-points may change the gradient by up to a quarter, or by 0.04 × 10²¹ V/m² where it is small.", "We haven't compared a gradient at Pt1 and Pt2 with measurement, so the known error doesn't cover it.", "Where the asymmetry is near 1, Vzz's sign and axis say little."]}, "run_times": {"this_property": ["r²SCAN single point with electric field gradients (18 atoms, 576 k-points): 3.9 min on 4 vCPUs (Intel Xeon).", "r²SCAN single point with electric field gradients on a coarser k-mesh as a check (18 atoms, 240 k-points): 1.7 min on 4 vCPUs (Intel Xeon).", "r²SCAN single point (18 atoms, 240 k-points): 26 s on 16 vCPUs (AMD EPYC).", "Together these used 29 vCPU-minutes."]}}